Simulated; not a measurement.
{"formula": "K2Co(HPO3)2·2H2O", "space_group": "C2/m", "property": "relaxed structure and formation energy", "method": {"name": "r²SCAN+U (U = 2.3 eV on Co)", "program": "dft", "known_error": "On oxides and halides with a U in our tests, it missed measured formation enthalpies by 0.03 eV per atom and volumes by 1% on average. Its competing phases and elements may have used one too. Put on one zero, their energies agreed within 0.13 meV per atom in nine of ten, but about one magnetic run in fifty ended in another state."}, "notes": ["The hull is built from a list of measured and predicted phases of these elements, in the same method. Most of those were relaxed by a learned potential and then loosely by DFT, which in a few left the potential's cell as it was.", "The energies of the metals with a U, and of O₂, F₂ and Cl₂, each have a shift that is fitted to measured formation enthalpies.", "The formation energy leaves out zero-point energy, which matters with so much hydrogen.", "A label such as H1 counts that element's sites, in the structure's order.", "The formation energy is relative to bcc K, Co's fitted energy, H₂ molecules, black P (measured enthalpies usually start from red P or else from white P, which lies higher) and O₂'s fitted energy.", "Our list of phases has no other structure of this formula, so none was compared.", "Its gap is called direct or indirect in the zone of the magnetic cell, which is twice as large as the crystal's primitive cell and folds its bands.", "In our tests on oxides, the gap in r²SCAN with a U missed measured ones by 0.5 eV on average, and was about as often too wide as too narrow.", "r²SCAN+U can choose the wrong magnetic order, or give one to a crystal that really has none."], "caution": "Some of these results are doubtful; see the notes after them.", "values": {"formation_energy_eV_per_atom": -1.671, "energy_above_hull_meV_per_atom": 45, "band_gap_eV": 3.81, "gap_is_direct": true, "least_direct_gap_eV": 3.81, "density_g_per_cm3": 2.51, "volume_Å3_per_atom": 11.6, "magnetic_order": "antiferromagnetic", "kind_of_order_is_decided_in_this_method": true, "net_moment_μB_per_formula_unit": 0.0, "dimensions_of_bonding": 3, "is_polar": false, "nearest_neighbours_Å": {"H–O": 0.98, "H–P": 1.42, "P–O": 1.53, "Co–O": 2.08, "K–O": 2.72}, "neighbours": {"K": "8 O at 2.72 to 3.15 Å and 4 H (2 at 2.89 and 2 at 3.21 Å)", "Co": "6 O (4 at 2.08 and 2 at 2.17 Å) [CoO₆ octahedron, angles 85 to 95°]", "H1": "1 P at 1.42 Å and 2 K at 3.21 Å", "H2": "1 O at 0.98 Å, facing 1 O at 1.95 Å (O–H···O 154°)", "P": "1 H at 1.42 Å and 3 O at 1.53 Å", "O1": "2 H at 0.98 Å (108° apart), 1 Co at 2.17 Å and 2 K at 3.15 Å", "O2": "1 P at 1.53 Å and 2 K at 2.73 and 2.79 Å", "O3": "1 P at 1.53 Å, 1 Co at 2.08 Å (P–O–Co 132°) and 2 K at 2.72 and 2.87 Å"}, "shortest_distances_of_other_pairs_Å": {"K–P": 3.42, "K–Co": 3.83, "K–K": 3.96}, "lowest_mixture_of_other_formulas": [{"formula": "KH2PO4", "space_group": "Fdd2", "share_of_atoms": 0.842, "formation_energy_eV_per_atom": -2.038, "structure_is_from": "the Materials Project"}, {"formula": "H2", "share_of_atoms": 0.105}, {"formula": "Co", "share_of_atoms": 0.053}], "energy_above_that_mixture_meV_per_atom": 45}, "measured": ["Measured at 295 K: a = 12.538 Å, b = 5.319 Å, c = 7.327 Å and β = 116.02° (Ouarsal et al., Acta Crystallographica E, 2004; COD 2203667). The relaxed volume is 0.4% larger. In the measured cell, the relaxed fractional coordinates put every atom but H within 0.03 Å of its measured place, and every H within 0.16 Å. A measured place of H is often rough, above all where it was found with X-rays, which hardly see H and put it too near the atom that it is bonded to.", "Measured: volume 11.56 Å³/atom (295 K, diffraction)."], "structure": {"cell": {"a": 12.585, "b": 5.318, "c": 7.32, "beta": 115.88}, "sites": [["K", "4i", 0.3373, 0, 0.2134], ["Co", "2a", 0, 0, 0], ["H", "4i", 0.2301, 0, 0.6134], ["H", "8j", 0.0316, 0.1485, 0.3513], ["P", "4i", 0.3505, 0, 0.757], ["O", "4i", 0.0151, 0, 0.7157], ["O", "4i", 0.4223, 0, 0.6343], ["O", "8j", 0.1349, 0.2636, 0.1159]], "relaxed_in": "r²SCAN+U (U = 2.3 eV on Co)", "before_relaxation": {"source": "a measured one from the Crystallography Open Database", "space_group": "C2/m", "cell": {"a": 12.538, "b": 5.319, "c": 7.327, "beta": 116.02}, "sites": [["K", "4i", 0.3374, 0, 0.2145], ["Co", "2a", 0, 0, 0], ["H", "4i", 0.238, 0, 0.61], ["H", "8j", 0.019, 0.136, 0.34], ["P", "4i", 0.3503, 0, 0.7557], ["O", "4i", 0.0159, 0, 0.7161], ["O", "4i", 0.4207, 0, 0.6329], ["O", "8j", 0.1338, 0.2659, 0.1169]]}}, "notes_on_the_results": {"notes": ["DFT reaches this structure both by itself and after a learned potential has taken the relaxation's first steps. No distortion of lower symmetry was looked for, except any that an order of spins or orbitals brings, so the crystal may be unstable against one.", "Through its 6 O, Co shares corners with 4 P. Through its 3 O, P shares corners with 2 Co. That count leaves out K.", "The relaxed crystal is itself among the listed phases, one from the Materials Project, and the Materials Project or the COD lists a sample in its space group.", "The lowest calculated mixture of competing phases rests on the fitted energy of Co, with which that metal's compounds are usually off by 0.1 eV for each of its atoms, and seldom by over 0.3. Alloys and other metal-rich compounds of Co are left out in r²SCAN+U, and one of them might lower the mixture.", "Occupations of the d shells' natural orbitals, out of 1 for each spin, with U = 2.3 eV on Co: Co, majority 1.00 × 4, 0.99 and minority 1.00 × 2, 0.11, 0.09, 0.04.", "The electrons with a U may settle in several states, and this is the lowest that a search found in this cell."]}, "run_times": {"relaxation_and_ground_state": ["r²SCAN+U single point, 10 runs (19 atoms): from 10 s (50 k-points, light settings) to 22 s (50 k-points, spin-polarised) on 4 vCPUs (AMD EPYC), summing to 2.9 min.", "r²SCAN+U single point, 10 runs (spin-polarised): from 8 s (38 atoms, 24 k-points, light settings) to 35 s (38 atoms, 96 k-points) on 16 vCPUs (AMD EPYC), summing to 2.4 min.", "r²SCAN+U search for the lowest filling of the orbitals, 3 runs (spin-polarised, light settings): from 25 s (38 atoms, 8 k-points) to 29 s (19 atoms, 12 k-points) on 4 vCPUs (AMD EPYC), summing to 81 s.", "r²SCAN+U relaxation, 2 runs (19 atoms, spin-polarised, 9 steps): 18 s (36 k-points) and 21 s (45 k-points) on 16 vCPUs (AMD EPYC).", "r²SCAN+U single point with band energies, 2 runs (38 atoms, 96 k-points, spin-polarised): 50 s (bands at 91 k-points) and 50 s (bands at 53 k-points) on 16 vCPUs (AMD EPYC).", "Together these used 92 vCPU-minutes."]}}